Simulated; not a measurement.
{"fragment": "Co(CH2CHCH2)(CO)", "formula": "CoC4H5O", "face": "CoSi₂(110)", "about": "Part of a network of reactions for the thermal atomic layer deposition of CoSi2 on itself. The slab was cut from the crystal at rev-vdW-DF2's lattice (a = 5.349 Å), and is 7.6 Å thick, with its lowest 60% of atoms held and Co and Si outermost. In rev-vdW-DF2 its surface energy is 16% above that of the lowest face that was tried, (111), at chemical potentials midway between those of the film's equilibria with its two neighbouring solids. In rev-vdW-DF2's tests of this slab with Cl, CO and an adatom, a finer k-mesh than the energies' moved an energy of adsorption by up to 0.03 eV (1.8%), a wider cell (where the site was the same) by 0.02 eV (1.3%), and more held layers by 0.03 eV (1.8%), where the percentages are of those energies' mean size.", "method": "Plane-wave PAW DFT. rev-vdW-DF2 made the structures and vibrations, from starts that learned potentials proposed, and r²SCAN+rVV10, optB88-vdW and RPBE are single points on those structures. optB88-vdW is close kin to rev-vdW-DF2, so their agreement shows little, and RPBE has no dispersion, so it binds large fragments too weakly. A star marks what is adsorbed. Each fragment is alone in its cell on a clean face, where a film that grows is crowded and rough. Energies are electronic, with no zero-point energy unless they say so. The slab is Co30Si60, with its lowest 54 atoms held, in a cell of 1.21 nm² by 25 Å, with a dipole correction. Its k-mesh is 2×2 shifted for structures and 3×3 shifted for energies, which are extrapolated from a Gaussian smearing of 0.2 eV. Each energy had a search for lower electronic states. rev-vdW-DF2's also tested for a magnet, and the other methods have spin only where it found one. Free molecules and solids were relaxed in rev-vdW-DF2 too, in cells and meshes of their own, and each method has one cutoff for them and the slab. Atoms count as bonded within 1.22 times the sum of their covalent radii plus 0.1 Å, and hollows of different stacking aren't told apart. Wavenumbers are with the slab held still, so by the reduced mass the stretch of a bond to one of its atoms is too low, by up to about half where that atom is much the lighter.", "search": "The learned potential PET-MAD relaxed 112 starts, which were made by docking it at random sites. It then tried 96 changes to the lowest. Another learned potential relaxed 144 more starts. DFT relaxed 5 of the proposed structures.", "known_errors": ["Against 9 binding energies of H, O and small molecules on Ru, Rh and Ir, derived from measurements, the mean absolute error was 0.33 eV (29% of the mean size) in rev-vdW-DF2, 0.49 (43%) in r²SCAN+rVV10, 0.33 (29%) in optB88-vdW and 0.29 (25%) in RPBE. In rev-vdW-DF2, all of them were too strong. RPBE's error is mostly that of NH₃ and two alkanes, which it binds too weakly or not at all. In rev-vdW-DF2, 7 differences between them of over 0.2 eV (0.61 on average) were 25% off, and 100% had the right sign. So rev-vdW-DF2 missed our pass mark (0.2 eV and 25%, with differences under 50% off and 85% right in sign). Trends between faces are barely tested. No measured case had a halogen, a precursor or a large ligand, or was on Mo or a compound.", "In all 26 whole reactions that were checked against tabulated enthalpies (of metal halides, carbonyls and RuO₄), all four methods put the way from the gaseous precursor to the film too far uphill, by a mean 1.6 to 1.9 eV a molecule (47% to 57% of the mean size). Their spread doesn't show this error, and how it's shared among the steps is unknown.", "A random 75 early fragments were searched again, about three times as hard and from another seed. In rev-vdW-DF2 that found a state over 0.1 eV lower (3% of a mean formation energy) in 6 of them, by at most 0.8 eV. The larger ones among them had had about 50 to 65 starts on PET-MAD, where later ones have 112."], "first_starts_that_became_something_else_on_PET-MAD": {"Co(CH2CHCH2)* + CO*": 5, "Co(CH2CHCH2)C* + O*": 2, "Co(CH2CHCH)(CO)* + H*": 1, "Co(CH2CHCH2CO)*": 1, "others": 1}, "formation_energy_eV": {"reaction": "Co(solid) + 4 CH4(g) + H2O(g) → Co(CH2CHCH2)(CO)* + 6.5 H2(g)", "rev-vdW-DF2": 3.47, "r²SCAN+rVV10": 3.94, "optB88-vdW": 3.43, "RPBE": 4.78, "range": "1.35 eV, 35% of their mean size (0.51 eV without RPBE)", "signs": "agree"}, "in_rev-vdW-DF2": {"bonded": "Co to 2 Co and 2 Si; C to 1 Co; C to 1 Co and 1 Si", "bonds_to_the_slab_Å": {"Co1–Si(s)": [2.19, 2.25], "Co1–Co(s)": [2.47, 2.47], "C5–Co(s)": [2.26], "C7–Si(s)": [2.02], "C7–Co(s)": [2.29]}, "own_bonds_Å": {"Co1–C2": 2.0, "Co1–C5": 2.12, "C2–C5": 1.42, "C5–C7": 1.52, "Co1–C10": 1.75, "C10–O11": 1.16}, "bader_charge_e": -0.83, "bader_charges_e": {"Co1": 0.12, "C2": -0.13, "C5": -0.17, "C7": -0.59, "C10": 0.84, "O11": -1.12}, "work_function_eV": {"clean": 5.09, "with_it": 4.77}, "d_band_centre_of_the_bonded_atoms_when_clean_eV": -1.17, "largest_move_of_a_slab_atom_Å": 0.17, "wavenumbers_cm-1": "44 89 98 134 169 188 211 226 299 389 422 451 477 516 534 682 708 860 891 920 1014 1041 1147 1204 1334 1356 1437 1945 2871 2986 3015 3018 3095", "poses_and_their_eV_above_it_on_the_structures_mesh": [["Co to 2 Co and 2 Si; C to 1 Co; C to 1 Co and 1 Si", 0.0], ["Co to 2 Co and 2 Si; C to 1 Co", 0.07], ["Co to 2 Co and 2 Si; C to 1 Co", 0.08]], "structure_Å": "Co1 0.00 0.00 1.67; C2 -0.25 -1.14 3.30; H3 -1.32 -1.32 3.47; H4 0.28 -0.72 4.15; C5 0.46 -1.95 2.37; H6 1.52 -2.08 2.57; C7 -0.23 -3.14 1.71; H8 -1.32 -3.06 1.80; H9 0.11 -4.03 2.28; C10 -0.59 1.41 2.52; O11 -0.96 2.26 3.23; Co(s) -0.54 1.77 0.04; Co(s) 0.71 -1.79 0.13; Si(s) 1.47 0.43 0.02; Si(s) -1.27 -0.45 -0.05; Si(s) 0.21 -4.01 -0.05"}, "run_times": ["a search for a fragment's poses with the learned potential PET-MAD (101 atoms): 1,790 s on 16 vCPUs (Intel Xeon).", "relaxations with a learned potential, and not DFT (101 atoms): 42 s on one shared H100.", "rev-vdW-DF2 relaxation of a slab, 6 runs (90 to 101 atoms): 25 to 515 s each on 16 vCPUs (AMD EPYC, Intel Xeon).", "rev-vdW-DF2 single point on a slab, with a search for lower electronic states, 4 runs (90 to 101 atoms): 59 to 915 s each on 16 vCPUs (AMD EPYC, Intel Xeon).", "r²SCAN+rVV10 single point on a slab, with a search for lower electronic states, 2 runs (90 to 101 atoms): 132 to 217 s each on 16 vCPUs (AMD EPYC).", "optB88-vdW single point on a slab, with a search for lower electronic states, 2 runs (90 to 101 atoms): 64 to 154 s each on 16 vCPUs (AMD EPYC, Intel Xeon).", "RPBE single point on a slab, with a search for lower electronic states, 2 runs (90 to 101 atoms): 34 to 38 s each on 16 vCPUs (AMD EPYC).", "rev-vdW-DF2 force constants of an adsorbate by finite differences in the DFT code, 2 runs (101 atoms): 674 to 1,470 s each on 16 vCPUs (AMD EPYC, Intel Xeon)."]}